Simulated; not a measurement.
{"formula": "MoFe2Ge3", "space_group": "Pmc2_1", "property": "electric field gradients and quadrupole couplings", "method": {"name": "r²SCAN", "program": "dft", "known_error": "In our tests on 74 crystals, none a known magnet or with a U, 83 quadrupole couplings lay typically 10% from the measured ones, but small ones can be far off, and in four salts with nearly degenerate d orbitals Fe's Mössbauer splittings were mostly 1.6 to 3 times too large."}, "notes": ["The gradients are for atoms at rest. Vzz is the tensor's principal value of largest size. A coupling is the size of eQVzz/h, for the isotope's tabulated quadrupole moment Q (Stone, IAEA, INDC(NDS)-0833, 2021). A site's number counts its element's sites in the structure's order.", "The gradients are those of the magnetic state, whose order, uneven filling of the orbitals or slight distortion can give a site a gradient or an asymmetry that the structure's symmetry forbids. Where it makes a site's atoms differ, the largest is given. An NQR line leaves out the hyperfine field of that order, which would split it.", "The remaining notes are on the crystal's structure and ground state.", "r²SCAN puts the magnetic metals Cr, Fe and Co too low in energy beside many of their compounds, so one that has been made can seem unstable, most of all where that element is among its competing phases.", "r²SCAN can give a metal moments that are too large, or that the real one lacks, and can choose the wrong order."], "caution": "Some of these results are doubtful; see the notes after them.", "values": {"sites": {"Mo": {"Vzz_1e21_V_per_m2": -2.63, "asymmetry": 0.49, "isotope": "95Mo", "quadrupole_coupling_size_MHz": 1.4, "highest_NQR_line_MHz": 0.403}, "Fe1": {"Vzz_1e21_V_per_m2": 4.02, "asymmetry": 0.31}, "Fe2": {"Vzz_1e21_V_per_m2": -3.43, "asymmetry": 0.3}, "Ge1": {"Vzz_1e21_V_per_m2": -6.54, "asymmetry": 0.26, "Vzz_axis": "towards a neighbouring Fe", "isotope": "73Ge", "quadrupole_coupling_size_MHz": 31.0, "highest_NQR_line_MHz": 5.14}, "Ge2": {"Vzz_1e21_V_per_m2": -8.9, "asymmetry": 0.79, "Vzz_axis": "along a", "isotope": "73Ge", "quadrupole_coupling_size_MHz": 42.2, "highest_NQR_line_MHz": 6.66}, "Ge3": {"Vzz_1e21_V_per_m2": 7.32, "asymmetry": 0.99, "isotope": "73Ge", "quadrupole_coupling_size_MHz": 34.7, "highest_NQR_line_MHz": 5.3}}}, "structure": {"cell": {"a": 3.476, "b": 8.945, "c": 5.625}, "sites": [["Mo", "2a", 0, 0.1, 0], ["Fe", "2a", 0, 0.2357, 0.4899], ["Fe", "2b", 0.5, 0.4457, 0.5136], ["Ge", "2a", 0, 0.3905, 0.8374], ["Ge", "2b", 0.5, 0.0822, 0.6661], ["Ge", "2b", 0.5, 0.2836, 0.1765]], "relaxed_in": "r²SCAN", "starting_structure": "a calculated one from the Alexandria database"}, "ground_state": {"method": "r²SCAN", "program": "dft", "energy_above_hull_meV_per_atom": 116, "magnetic_order": "ferromagnetic"}, "notes_on_the_results": {"notes": ["By Löwdin's projections, Ge1's p orbital along the axis of Vzz holds 1.07 electrons, and the two across it 0.94 each on average; Ge2's p orbital along the axis of Vzz holds 1.05 electrons, and the two across it 0.90 each on average; Ge3's p orbital along the axis of Vzz holds 0.92 electrons, and the two across it 1.00 each on average. These counts move charge from anions to cations, so they compare only between sites with like neighbours, and to about 0.03 electron. In our tests an imbalance of under 0.2 electron followed the gradient poorly.", "At Mo, Fe1 and Fe2, a coarser mesh of k-points may change the gradient by up to a quarter, or by 0.04 × 10²¹ V/m² where it is small.", "Where the asymmetry is near 1, Vzz's sign and axis say little."]}, "run_times": {"this_property": ["r²SCAN single point with electric field gradients, 2 runs (12 atoms, spin-polarised): 89 s (480 k-points) and 2.5 min (1,040 k-points) on 16 vCPUs (Intel Xeon).", "r²SCAN single point (12 atoms, 480 k-points, spin-polarised): 96 s on 16 vCPUs (Intel Xeon).", "Together these used 90 vCPU-minutes."]}}